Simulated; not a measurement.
{"formula": "Sc6MgNi5", "space_group": "Cmmm", "property": "relaxed structure and formation energy", "method": {"name": "r²SCAN", "program": "dft", "known_error": "On alloys and other crystals with few anions or none in our tests, it missed measured formation enthalpies by 0.05 eV per atom and volumes by 1.5% on average. Its competing phases and elements may have used any of our builds. Put on one zero, their energies agreed within 0.13 meV per atom in nine of ten, but about one magnetic run in fifty ended in another state."}, "notes": ["A learned potential took the relaxation's first steps, and DFT finished it. No distortion of lower symmetry was looked for, except any that an order of spins or orbitals brings, so the crystal may be unstable against one.", "The hull is built from a list of measured and predicted phases of these elements, in the same method. Most of those were relaxed by a learned potential and then loosely by DFT, which in a few left the potential's cell as it was.", "In our tests the cohesive energies of 22 transition metals missed by 0.4 eV per atom on average, and a compound carries its elements' errors in proportion.", "The states at the Fermi level are averaged over about 0.1 eV.", "A label such as Sc1 counts that element's sites, in the structure's order.", "The formation energy is relative to hcp Sc (ferromagnetic in r²SCAN, unlike the real metal; the moments lower that metal by about 40 meV per Sc atom), hcp Mg and ferromagnetic fcc Ni.", "Our list of phases has no other structure of this formula, so none was compared."], "values": {"formation_energy_eV_per_atom": -0.35, "energy_above_hull_meV_per_atom": 53, "cohesive_energy_eV_per_atom": 4.44, "band_gap_eV": 0.0, "states_at_fermi_level_per_eV_per_atom": 0.66, "unenhanced_sommerfeld_coefficient_mJ_per_K2_per_mol_of_atoms": 1.55, "density_g_per_cm3": 4.91, "volume_Å3_per_atom": 16.54, "magnetic_order": "none", "dimensions_of_bonding": 3, "is_polar": false, "nearest_neighbours_Å": {"Sc–Ni": 2.67, "Sc–Mg": 2.85}, "neighbours": {"Sc1": "6 Ni (4 at 2.72 and 2 at 2.79 Å), 2 Mg at 2.85 Å and 6 Sc (1 at 3.01, 4 at 3.26 and 1 at 3.48 Å)", "Sc2": "7 Ni at 2.67 to 2.83 Å, 1 Mg at 2.88 Å and 6 Sc at 3.07 to 3.34 Å", "Mg": "8 Sc (4 at 2.85 and 4 at 2.88 Å) and 6 Ni (4 at 3.14 and 2 at 3.24 Å)", "Ni1": "8 Sc (4 at 2.72 and 4 at 2.83 Å), 4 Ni at 3.20 Å and 2 Mg at 3.24 Å", "Ni2": "8 Sc (4 at 2.79 and 4 at 2.81 Å), 2 Mg at 3.14 Å and 4 Ni (2 at 3.24 and 2 at 3.30 Å)", "Ni3": "8 Sc (2 at 2.67, 2 at 2.72 and 4 at 2.75 Å) and 6 Ni (2 at 3.19, 2 at 3.20 and 2 at 3.24 Å)"}, "lowest_mixture_of_other_formulas": [{"formula": "ScNi", "space_group": "Pm-3m", "share_of_atoms": 0.7, "formation_energy_eV_per_atom": -0.466, "structure_is_from": "the Materials Project"}, {"formula": "Sc9Mg5Ni4", "space_group": "P4/mmm", "share_of_atoms": 0.3, "formation_energy_eV_per_atom": -0.255, "structure_is_by_analogy": true}], "energy_above_that_mixture_meV_per_atom": 53}, "structure": {"cell": {"a": 4.52, "b": 13.543, "c": 6.485}, "sites": [["Sc", "4k", 0, 0, 0.268], ["Sc", "8n", 0, 0.3265, 0.2575], ["Mg", "2b", 0.5, 0, 0], ["Ni", "2c", 0.5, 0, 0.5], ["Ni", "4i", 0, 0.1615, 0], ["Ni", "4j", 0, 0.1671, 0.5]], "relaxed_in": "r²SCAN", "before_relaxation": {"source": "a calculated one from the Alexandria database", "space_group": "Cmmm", "cell": {"a": 4.548, "b": 13.617, "c": 6.533}, "sites": [["Sc", "4k", 0, 0, 0.2676], ["Sc", "8n", 0, 0.3268, 0.257], ["Mg", "2b", 0.5, 0, 0], ["Ni", "2c", 0.5, 0, 0.5], ["Ni", "4i", 0, 0.1592, 0], ["Ni", "4j", 0, 0.1677, 0.5]]}}, "notes_on_the_results": {"notes": ["No lower state came from starting with parallel or opposed spins."]}, "run_times": {"relaxation_and_ground_state": ["The learned potential PET-OMat, first guess at the structure, which DFT may not use (12 atoms): 8 s on 4 vCPUs (AMD EPYC).", "r²SCAN single point, 11 runs (12 atoms): from 13 s (160 k-points, light settings) to 46 s (160 k-points, spin-polarised, light settings) on 4 vCPUs (Intel Xeon), summing to 5.5 min.", "r²SCAN relaxation, 2 runs (12 atoms): 10 s (192 k-points, 5 steps) and 18 s (432 k-points, 4 steps) on 16 vCPUs (AMD EPYC).", "r²SCAN single point with band energies (12 atoms, 216 k-points, bands at 214 k-points): 12 s on 16 vCPUs (AMD EPYC).", "Together these used 33 vCPU-minutes."]}}